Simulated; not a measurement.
{"formula": "Mg3CoO4", "space_group": "Cmmm", "property": "magnetic ground state among collinear orders", "method": {"name": "r²SCAN+U (U = 2.3 eV on Co)", "program": "dft", "known_error": "On oxides and halides with a U in our tests, it told rightly whether a magnet has a net moment or is an antiferromagnet in 158 of 184, missed measured ordered moments by 0.3 μB on average, and gave an order to 10 of 11 that really have none. Its competing phases and elements may have used any of our builds. Put on one zero, their energies agreed within 0.13 meV per atom in nine of ten, but about one magnetic run in fifty ended in another state."}, "notes": ["The moments are spins alone, and a site's is that within a sphere whose radius is about 0.4 of its atom's shortest bond.", "A label such as O1 counts that element's sites, in the structure's order.", "In our tests on oxides, the gap in r²SCAN with a U missed measured ones by 0.5 eV on average, and was about as often too wide as too narrow."], "caution": "Some of these results are doubtful; see the notes after them.", "structure": {"cell": {"a": 5.959, "b": 8.451, "c": 2.984}, "sites": [["Mg", "2a", 0, 0, 0], ["Mg", "4f", 0.25, 0.25, 0.5], ["Co", "2b", 0.5, 0, 0], ["O", "4h", 0.2455, 0, 0.5], ["O", "4i", 0, 0.2468, 0]], "relaxed_in": "r²SCAN+U (U = 2.3 eV on Co)", "starting_structure": "a calculated one from the Open Quantum Materials Database"}, "values": {"magnetic_order": "antiferromagnetic", "kind_of_order_is_decided_in_this_method": true, "net_moment_μB_per_formula_unit": 0.0, "site_moments_μB": {"Co": [2.61, -2.61], "O1": [0.08, -0.08], "O2": [0.04, -0.04]}, "list_of_orders": [{"order": "the ground state's order (spins opposed in none of the Co–Co pairs at 2.98 Å and all at 5.17 Å)", "energy_meV_per_magnetic_atom": -2.2}, {"order": "spins opposed in none of the Co–Co pairs at 2.98 Å and half at 5.17 Å", "energy_meV_per_magnetic_atom": -2.2}, {"order": "parallel spins", "energy_meV_per_magnetic_atom": 0}, {"order": "spins opposed in half of the Co–Co pairs at 2.98 Å and half at 5.17 Å", "energy_meV_per_magnetic_atom": 4.2}, {"order": "spins opposed in all of the Co–Co pairs at 2.98 Å and none at 5.17 Å", "energy_meV_per_magnetic_atom": 10.6}]}, "ground_state": {"method": "r²SCAN+U", "program": "dft", "energy_above_hull_meV_per_atom": 2}, "notes_on_the_results": {"notes": ["By their coarse meshes of k-points, the list's energies can be several meV off.", "Spins are parallel out to 2.98 Å, and opposed in all of the Co–Co pairs at 5.17 Å and in 2/3 at 5.97 Å. The spins form alternating (010) layers, 4.2 Å apart.", "This is the lowest state found from eight collinear starts. The list's distances and energies, per Co, are from rougher runs with fewer k-points, on the structure relaxed from parallel spins. With the full k-points, and relaxed only where that promised a gain, this state lies 2.2 meV per Co below parallel spins. Relaxing this order promised next to no gain, so its structure is the one to which the parallel start relaxed. The list leaves out further states, from +11.6 up.", "The electrons with a U may settle in several states, and this is the lowest that a search found in this cell. The orbitals with a U have less symmetry than the starting structure, and the atoms were free to follow. A run that starts from free atoms' orbitals, with high parallel spins, ends instead in a metal. That lies 91 meV per atom above the lowest state that a search of the orbitals finds, with both on a starting guess that a learned potential had relaxed and DFT hadn't."]}}